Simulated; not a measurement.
{"formula": "BaCaO2", "space_group": "Pnma", "property": "point defect", "of": {"defect": "Ca on Ba's site"}, "method": {"name": "HSE06 supercell at one k-point, with the atoms held where r²SCAN left them after a search in PBEsol, and corrected for its size", "program": "VASP 6.6.1, with our DFT code for the band gap and the permittivities, and pydefect 0.10.1 for the correction", "known_error": "This sort of defect wasn't checked systematically, but donors' levels deeper than 0.1 eV were 0.3 eV from measured ones on average, and anion vacancies' 0.5 eV; it binds localised holes less deeply than our study in r²SCAN, by up to 2 eV in the widest gaps."}, "notes": ["Charges from +2 to −2 were calculated, in a supercell of 64 atoms whose images lie 9.7 Å apart. There, at one mean-value k-point, away from Γ, VASP relaxed 17 defect structures with PBEsol, and then, with r²SCAN, the best at each charge that the defect held. A relaxation stops, often at its first step in the second functional, once it is predicted to gain under 4 meV more in the first or 8 meV in the second, and that gain is counted. One that runs out of steps may have up to 50 meV left. The size correction (after Kumagai and Oba) uses a static permittivity of 15.0 to 18.8 by axis.", "An electron that might trap itself beside it wasn't sought.", "The remaining notes are on the crystal's structure and ground state.", "The gap in r²SCAN is typically 20 to 30% too narrow, by our tests."], "caution": "Some of these results are doubtful; see the notes after them.", "values": {"stable_charges": null, "transition_levels": null}, "structure": {"cell": {"a": 6.256, "b": 3.713, "c": 12.127}, "sites": [["Ba", "4c", 0.0896, 0.25, 0.1421], ["Ca", "4c", 0.413, 0.25, 0.8926], ["O", "4c", 0.1561, 0.25, 0.752], ["O", "4c", 0.2158, 0.25, 0.4817]], "relaxed_in": "r²SCAN", "starting_structure": "a calculated one from the Materials Project"}, "ground_state": {"method": "r²SCAN", "program": "our DFT code", "energy_above_hull_meV_per_atom": 59, "magnetic_order": "none"}, "notes_on_the_results": {"notes": ["VASP then ran HSE06 on three of the defect's structures and on the perfect cell, with the atoms held. Those are the states that were stable in r²SCAN or might become so, and the hybrid hasn't tested any other charge. The valence-band top is the perfect cell's highest level, moved by r²SCAN's step from its k-point to the true top, and the gap of 4.3 eV is HSE06's by our DFT code.", "Its levels in HSE06 aren't settled, since the study in r²SCAN, with self-interaction taken out, traps a hole on it, and the hybrid binds it less than that study does, and by under 0.6 eV if at all, on a structure from that study.", "Counting from the valence-band top, the study from r²SCAN's energies, in the same gap, has (+1/0) at 0.65 eV. That study's energy at a charge of +1 isn't plain r²SCAN's, whose self-interaction tends to spread a carrier. The trapped hole's energy is taken from its orbital, as calculated in the same structure without that carrier.", "These further numbers aren't settled. By HSE06's own states, at +2, +1 and 0, the metastable (+1/0) lies 0.33 eV above the valence-band top, and (+2/0) lies 0.45 eV above the valence-band top."]}, "run_times": {"this_property": ["Our DFT code, r²SCAN single point (16 atoms, 30 k-points): 11 s on 4 vCPUs (AMD EPYC).", "Our DFT code, HSE06 single point with band energies (16 atoms, 30 k-points, bands at 1 k-point): 40 s on 16 vCPUs (AMD EPYC).", "Our DFT code, r²SCAN single point with band energies (16 atoms, 64 k-points, bands at 4 k-points): 14 s on 4 vCPUs (AMD EPYC).", "Our DFT code, r²SCAN DFPT Γ-point phonons, permittivity and Born charges with their ground state (16 atoms, 30 k-points, further k-points of its own for the field's response): 34 s on 16 vCPUs (AMD EPYC).", "pydefect, finite-size charge corrections, 22 runs: 2 to 4 s each on 4 vCPUs (AMD EPYC), summing to 62 s.", "Its runs, timed or not, include those on the perfect crystal, and the semilocal search for the defect's structures."]}}